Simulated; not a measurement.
{"formula": "La6RuRh2Pd", "space_group": "R3", "property": "orbital make-up of the electronic states", "method": {"name": "r²SCAN, with Löwdin's projections of the states", "program": "our DFT code", "known_error": "In our tests on 61 crystals, our DFT code and VASP agreed within 0.05 eV on a centre and 1 point on a share nine times in ten, but another choice of orbitals often changes a share by 10 to 60% of itself, and typically moves a centre by 0.1 eV, or by 0.3 for an early metal's d and 0.7 for a metal's p."}, "notes": ["Our DFT code projects the states on free atoms' orbitals, made orthogonal by Löwdin's method, and our own script averages over energy, so counts and shares are approximate.", "A shell's centre is the mean energy of the middle 80% of its filled states, over all its element's atoms, and its marks are the means around their 10% and 90% points. Its count includes its share of the bonds, so a formally empty shell has one too.", "Energies are from the Fermi level, and states are counted down to −12 eV, or −17 for La 5d. A shell may have gaps between its marks, so its centre is a mean and needn't be a level. Weight in a distant band can pull a mark far out, and the centre too.", "Densities of states are of both spins, and are converged to about 5%, except beside narrow peaks and in dips. Those at the Fermi level are averaged over about 0.1 eV, so beside a steep edge they take in its tail.", "The rest of the states lies in shells that aren't named, such as most elements' outer s, or in no orbital, as between the atoms. Most metals' empty p shells aren't projected on, so their neighbours' counts and shares take in part of that weight.", "The d shell of La is wide enough to take in part of the neighbours' states, so its weight in the filled states and at the Fermi level can be too high.", "The f shell of La is empty in the free atom, so its count is mixed in from other states, and its weight in the filled states and at the Fermi level depends much on the projection."], "structure": {"cell": {"a": 7.194, "c": 19.91}, "sites": [["La", "9b", 0.0024, 0.3465, 0], ["La", "9b", -0.0002, 0.6575, 0.8285], ["Ru", "3a", 0, 0, 0.4186], ["Rh", "3a", 0, 0, 0.0745], ["Rh", "3a", 0, 0, 0.5789], ["Pd", "3a", 0, 0, 0.9182]], "relaxed_in": "r²SCAN", "starting_structure": "a calculated one from the Alexandria database"}, "values": {"filled_shells": {"La 5d": {"electrons_per_atom": 2.0, "centre_eV": -1.91, "lower_mark_eV": -3.5, "upper_mark_eV": -0.4}, "La 4f": {"electrons_per_atom": 0.2, "centre_eV": -1.99, "lower_mark_eV": -3.3, "upper_mark_eV": -0.4}, "Ru 4d": {"electrons_per_atom": 7.4, "centre_eV": -2.0, "lower_mark_eV": -3.0, "upper_mark_eV": -1.4}, "Rh 4d": {"electrons_per_atom": 8.4, "centre_eV": -2.6, "lower_mark_eV": -3.3, "upper_mark_eV": -1.8}, "Pd 4d": {"electrons_per_atom": 9.2, "centre_eV": -3.63, "lower_mark_eV": -3.9, "upper_mark_eV": -2.7}}, "states_at_the_fermi_level_per_eV_per_atom": 0.53, "mean_states_per_eV_per_atom_in_ranges_from_the_fermi_level": {"−1.5 to 0 eV": 0.6, "−0.3 to 0 eV": 0.53, "0 to 0.3 eV": 0.63, "0 to 1.5 eV": 1.22}, "shares_at_the_fermi_level_percent": {"La 5d": 62, "La 4f": 6, "Rh 4d": 5, "Ru 4d": 4, "Pd 4d": 1, "the rest": 22}, "states_at_the_fermi_level_per_eV_per_atom_of_its_element": {"La 5d": 0.55, "La 4f": 0.056, "Ru 4d": 0.19, "Rh 4d": 0.13, "Pd 4d": 0.069}}, "ground_state": {"method": "r²SCAN", "program": "our DFT code", "energy_above_hull_meV_per_atom": 43, "magnetic_order": "none"}, "notes_on_the_results": {"notes": ["Within 1.5 eV of the Fermi level the density of states, per eV and atom and averaged over about 0.1 eV, is highest (1.86) at +1.20 eV. Within 1.5 eV of the Fermi level it is lowest (0.43) at −0.80 eV."]}, "run_times": {"this_property": ["Our DFT code, r²SCAN single point with density of states (10 atoms, 6×6×6 k-mesh, 11×11×11 k-mesh for the density of states): 80 s on 16 vCPUs (AMD EPYC)."]}}